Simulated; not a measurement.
{"formula": "VFe2Ni", "space_group": "P4/mmm", "property": "optical response and colour of a metal", "method": {"name": "r²SCAN", "program": "dft", "known_error": "In our tests on 21 metals, its reflectance near 633 nm missed the measured one by 4 percentage points in the median, but by 19 to 28 in copper, TiN and AuAl₂, and in an earlier test by 38 in VN."}, "notes": ["The spectrum is that of independent particles, without local fields or spin–orbit coupling. The free electrons' damping isn't calculated, but taken as 0.1 eV. The transitions between bands are smeared by 0.1 eV, and their lifetimes, which would smooth peaks and dips, are left out.", "A reflectance is a flat surface's at normal incidence, and the colour is that of its mirror reflection in daylight. They and ε are means over polarisations. The film is free-standing and has that mean ε, and the sunlight is AM1.5G. The sphere is far smaller than the wavelength, and a value for a range is a mean over photon energy. The dip is the lowest clear local minimum from 390 to 750 nm, and its place is only rough.", "These are the figures of the magnetic order that is given, and can change much with that order. The plasma energy and colour can be far off if the moments are false.", "The lowest plasmon is taken as the first energy at which ε₁ rises through zero with an ε₂ under 2, or under 5 if that zero is sharp. The strongest peak of energy loss can lie far higher. Over 8 eV ε₁ often grazes zero, so the plasmon can be many eV wide, and another zero could have counted. Its energy hasn't been tested against measurement.", "The remaining notes are on the crystal's structure and ground state.", "r²SCAN puts the magnetic metals Cr, Fe and Co too low in energy beside many of their compounds, so one that has been made can seem unstable, most of all where that element is among its competing phases.", "r²SCAN can give a metal moments that are too large, or that the real one lacks, and can choose the wrong order."], "caution": "The crystal's structure or ground state is in some doubt; see the notes after the results.", "structure": {"cell": {"a": 3.603, "c": 3.58}, "sites": [["V", "1a", 0, 0, 0], ["Fe", "2e", 0, 0.5, 0.5], ["Ni", "1c", 0.5, 0.5, 0]], "relaxed_in": "r²SCAN", "starting_structure": "a calculated one from the Alexandria database"}, "values": {"unscreened_plasma_energy_of_free_electrons_eV": 4.24, "least_unscreened_plasma_energy_over_polarisations_eV": 4.15, "polarisation_of_plasmon_and_onset": "none, as they are those of the mean ε", "lowest_plasmon_eV": 12.87, "interband_onset_eV": null, "reflectance_percent": {"450 nm": 61, "550 nm": 64, "633 nm": 64, "650 nm": 63}, "permittivity_at_633_nm": {"ε1": 7.5, "ε2": 45}, "dip_in_reflectance": {"wavelength_nm": 420, "reflectance_percent": 59}, "interband_ε2": {"0.5 eV": 59, "0.75 eV": 34, "1 eV": 26, "1.25 eV": 26, "1.5 eV": 35, "2 eV": 44, "3 eV": 23, "5 eV": 7.1}, "colour_CIELAB": {"L*": 84, "a*": -2, "b*": 3, "C*": 3}, "sunlight_absorbed_by_an_opaque_piece_percent": 39, "daylight_through_a_10_nm_film_percent": 10, "width_of_hyperbolic_range_eV": 0.0, "absorption_of_a_small_sphere_in_water_um2_per_um3": {"400 to 700 nm": 8.8, "700 to 1350 nm": 3.2}, "mean_interband_ε2_from_800_to_2500_nm": 33}, "ground_state": {"method": "r²SCAN", "program": "dft", "energy_above_hull_meV_per_atom": 55, "magnetic_order": "ferrimagnetic"}, "notes_on_the_results": {"notes": ["The free electrons' plasma energy is 4.24 eV (4.3 across c and 4.2 along c). The mean ε₁ first rises through zero at 0.87 eV, but with an ε₂ of 31 that is too damped to count as a plasmon. The lowest zero that is sharp, or has little loss, is the plasmon at 12.87 eV.", "Up to 8 eV, the mean ε₂ of the transitions between bands has local peaks of 65 at 0.4 eV, 45 at 2.0 eV and 4.8 at 7.1 eV. It is already over 1 at 0.3 eV, the lowest energy that is looked at, so no onset is given. A clear window, in which it stays under 1 just above the plasmon, is looked for only where the plasmon lies under 5 eV.", "The absorption of a small sphere of it in water has no strong, clear peak between 0.5 and 5 eV, but rises to 68 μm² per μm³ by 5 eV. The sphere's plasmon needs ε₁ near −3.5 and a small ε₂.", "From 0.71 eV to 0.92 eV, ε₁ is negative for one polarisation and positive for another. But to count as hyperbolic it has to be larger in size than ε₂ in both, and no such range is 0.05 eV wide. Within that stretch it comes nearest at 0.84 eV, where ε is −6.2 + 33i across c and 5.7 + 33i along c.", "The remaining notes are on the crystal's structure and ground state.", "Learned potentials relaxed some other structures of this formula and put them higher, and DFT didn't calculate them, so one may still be lower."]}, "run_times": {"this_property": ["r²SCAN single point with independent-particle optics (4 atoms, 4,212 k-points, 1,053-point k-mesh for the optics, 69 bands, k·p interpolation between the k-points, spin-polarised): 99 s on 4 vCPUs (AMD EPYC)."]}}